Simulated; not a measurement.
{"reaction": "ZrMe2 → ZrMe + Me", "what": "Loss of Me from dimethylzirconium as a radical, in the gas", "ligands": {"Me": "methyl"}, "about": "Each species is calculated as one uncharged molecule in vacuum, in its lowest form found, whatever its form in a real solid, liquid or vapour. Molecules are chosen to fill series, and some have never been made.", "series": ["Loss of Me from MMe2 as a radical, in the gas", "Loss of X from ZrX2 as a radical, in the gas", "Loss of Me from ZrMeₙ as a radical, in the gas"], "method": {"program": "The DFT code, in Gaussian basis sets, with all electrons and scalar relativity (X2C).", "structures": "Shapes, conformers and spins were searched with the learned potential OrbMol-v2. The lowest few of each spin were then relaxed in PBE0-D3(BJ), which also gave the harmonic vibrations. That used x2c-TZVPPall on C and H, and the energies' basis on other atoms.", "energies": "Single points on those structures, each with a search for lower electronic states, in x2c-TZVPPall (quadruple zeta from K on) with added diffuse functions, and with no counterpoise correction. Open shells are unrestricted, and so is a singlet where that lowers it. Each species has the spin that is lowest in ωB97M-V, which is the main method. ωB97M(2) is a double hybrid. Its second-order term can fail badly for a partly filled d shell, above all in the first row.", "CCSD(T)": "On restricted Hartree–Fock orbitals, in x2c-TZVPPall, plus MP2's change on going to x2c-QZVPPall with added diffuse functions. Hf to Hg instead have cc-pwCVTZ-PP and cc-pwCVQZ-PP, with core potentials. The valence is correlated, with any shells just under it, and the rest is frozen. It isn't extrapolated to a complete basis.", "thermal_terms": "An ideal gas at 1 bar, of rigid rotors with PBE0-D3(BJ)'s unscaled harmonic vibrations. The entropy of modes under about 100 cm⁻¹ is damped by Grimme's formula. Only one conformer counts, so entropies and free energies of floppy molecules are rough. All the methods share these terms, and the spin–orbit shift.", "charges_and_bond_orders": "Intrinsic charges and spin populations come from the DFT code's own form of intrinsic atomic orbitals, and bond orders are Wiberg–Mayer indices in similar orbitals.", "spin_orbit_coupling": "Its shift is that of self-consistent two-component PBE0, in a triple-zeta basis with spin–orbit core potentials on heavy atoms. A light degenerate radical has its first-order lowering instead, and a free F, Cl or Br atom has its hydride's shift plus that lowering (an atom's from the DFT code's built-in PBE atom)."}, "check_against_measurements": "This reaction counts as unchecked, as the check had too few cases like it. On 30 measured transition metals' bond enthalpies (nearly all to F, Cl or methyl, and none of them to Zr or Hf), ωB97M-V is off by a mean of 18 kJ/mol (4.8%), and passes the marks that were set beforehand.", "check_of_the_search": "Of 139 random reactions that were searched again, with 2.5 times the effort and other random starts, 0 of 263 species and 2 of 32 saddles came out over 4 kJ/mol lower. The largest fall in a barrier was 41 kJ/mol (13%). The reaction enthalpies moved by a mean of 0.1 kJ/mol (0.04%). That leaves out 1 whose repeat hadn't ended.", "doubts": ["Some of these results are doubtful; see the notes after them."], "products_less_reactants": {"enthalpy_at_298_K_kJ_per_mol": {"ωB97M-V": 291.4, "PBE0-D3(BJ)": 297.3, "r²SCAN-D4": 285.3, "ωB97M(2)": 291.3, "CCSD(T)": 282.1}, "agreement": "The 5 values agree on its sign. They span 15 kJ/mol, or 5% of ωB97M-V's.", "its_parts_kJ_per_mol": {"ωB97M-V electronic energy": 298.2, "spin–orbit shift": -0.3, "PBE0-D3(BJ) zero-point energy": -10.1, "heating to 298 K": 3.5}, "PBE0-D3(BJ)_entropy_at_298_K_J_per_mol_K": 137, "ωB97M-V_Gibbs_energy_at_1_bar_kJ_per_mol": {"298 K": 251, "500 K": 223, "700 K": 195}, "D3(BJ)_dispersion's_part_of_PBE0's_value_kJ_per_mol": 5.2}, "the_broken_bond_in_PBE0-D3(BJ)": {"ligand": "Me", "distances_Å": {"Zr–C": 2.177}, "bond_order": 0.95, "relaxed_force_constant_N_per_m": 174, "ligand's_intrinsic_charge_e": -0.36, "ligand's_Bader_charge_e": -0.57, "electronic_energy_to_part_the_unrelaxed_fragments_kJ_per_mol": 340, "their_relaxation_afterwards_kJ_per_mol": {"the rest": -1, "the ligand": -36}}, "ceilings_on_the_rate": {"method": "A rough ceiling, as no path was searched: the equilibrium constant, times the rate at which the two products would rejoin if every collision of hard spheres 5 Å across did so, and at most kT/h. A barrier to rejoining, a change of spin or the need to line up makes the real rate lower, perhaps by powers of ten. It's the forward rate alone, in the high-pressure limit, so a small molecule at a reactor's pressure can be far slower, and a surface far faster. The rates aren't checked against measurements, and an error of 10 kJ/mol changes one 8-fold at 300 °C. The methods share their entropies, whose error can be tenfold too, and isn't in the spread.", "200 °C": {"log10_of_the_rate_per_s": {"ωB97M-V": -15.0, "PBE0-D3(BJ)": -15.6, "r²SCAN-D4": -14.3, "ωB97M(2)": -14.9, "CCSD(T)": -13.9}, "spread_across_methods_in_powers_of_ten": 1.7, "in_ωB97M-V": {"set_by": "the products' parting", "ΔH_kJ_per_mol": 290, "log10_of_the_prefactor_of_exp(−ΔH/RT)_per_s": 17.1}}, "300 °C": {"log10_of_the_rate_per_s": {"ωB97M-V": -9.4, "PBE0-D3(BJ)": -9.9, "r²SCAN-D4": -8.8, "ωB97M(2)": -9.4, "CCSD(T)": -8.5}, "spread_across_methods_in_powers_of_ten": 1.4, "in_ωB97M-V": {"set_by": "the products' parting", "ΔH_kJ_per_mol": 290, "log10_of_the_prefactor_of_exp(−ΔH/RT)_per_s": 17.0}}, "400 °C": {"log10_of_the_rate_per_s": {"ωB97M-V": -5.5, "PBE0-D3(BJ)": -5.9, "r²SCAN-D4": -5.0, "ωB97M(2)": -5.5, "CCSD(T)": -4.8}, "spread_across_methods_in_powers_of_ten": 1.2, "in_ωB97M-V": {"set_by": "the products' parting", "ΔH_kJ_per_mol": 288, "log10_of_the_prefactor_of_exp(−ΔH/RT)_per_s": 16.9}}}, "species": [{"species": "ZrMe2", "name": "dimethylzirconium", "formula": "C2H6Zr", "spin": "singlet", "⟨S²⟩_in_ωB97M-V": 0.661, "spins_tried": ["singlet", "triplet"], "electronic_energies_of_other_low_spins_over_this_one_kJ_per_mol": {"triplet": {"ωB97M-V": 0.9, "PBE0-D3(BJ)": -8.1, "r²SCAN-D4": -7.7, "ωB97M(2)": -5.2}}, "starts_relaxed": {"by the learned potential": 34, "by DFT, until clearly higher": 2}, "in_PBE0-D3(BJ)": {"bonds_to_the_centre": [{"ligand": "Me", "count": 2, "distances_Å": {"Zr–C": 2.177}, "bond_order": 0.95, "relaxed_force_constant_N_per_m": 174, "ligand's_intrinsic_charge_e": -0.36}], "angles_degrees": {"C–Zr–C": [120]}, "centre's_charge_e": {"intrinsic": 0.72, "Bader": 1.14}, "centre's_intrinsic_spin_population": 0.0, "dipole_moment_D": 0.64, "highest_filled_level_eV": -4.67, "orbital_gap_eV": 3.19, "zero_point_energy_kJ_per_mol": 173.1, "entropy_at_298_K_J_per_mol_K": 328, "strongest_harmonic_infrared_bands_[cm⁻¹,km/mol]": [[304, 8], [514, 61], [564, 31], [1134, 54], [1408, 14]], "atoms_Å": "Zr 0.000 0.000 0.000; C 0.819 0.639 -1.913; H 0.242 0.469 -2.824; H 1.014 1.720 -1.823; H 1.792 0.132 -2.019; C -1.942 -0.983 0.075; H -2.573 -0.377 0.746; H -1.779 -1.959 0.560; H -2.488 -1.148 -0.855"}}, {"species": "ZrMe", "name": "methylzirconium", "formula": "CH3Zr", "spin": "doublet", "⟨S²⟩_in_ωB97M-V": 0.77, "spins_tried": ["doublet", "quartet"], "electronic_energies_of_other_low_spins_over_this_one_kJ_per_mol": {"quartet": {"ωB97M-V": 11.6, "PBE0-D3(BJ)": -12.9, "r²SCAN-D4": -14.8, "ωB97M(2)": 8.7}}, "starts_relaxed": {"by the learned potential": 34, "by DFT, until clearly higher": 10}, "in_PBE0-D3(BJ)": {"bonds_to_the_centre": [{"ligand": "Me", "count": 1, "distances_Å": {"Zr–C": 2.158}, "bond_order": 1.01, "relaxed_force_constant_N_per_m": 191, "ligand's_intrinsic_charge_e": -0.32}], "centre's_charge_e": {"intrinsic": 0.32, "Bader": 0.54}, "centre's_intrinsic_spin_population": 1.02, "dipole_moment_D": 0.96, "highest_filled_level_eV": -4.48, "orbital_gap_eV": 2.81, "zero_point_energy_kJ_per_mol": 84.8, "entropy_at_298_K_J_per_mol_K": 270, "strongest_harmonic_infrared_bands_[cm⁻¹,km/mol]": [[308, 3], [494, 48], [1116, 28], [1384, 4], [1397, 3]], "atoms_Å": "Zr 0.000 0.000 0.000; C -0.545 1.236 -1.684; H -1.535 1.658 -1.458; H -0.611 0.652 -2.610; H 0.167 2.058 -1.831"}}, {"species": "Me", "name": "methyl radical", "formula": "CH3", "smiles": "[CH3]", "spin": "doublet", "⟨S²⟩_in_ωB97M-V": 0.753}], "notes_on_the_results": {"doubts": ["In ωB97M-V, ZrMe2 is a mixture of spins (⟨S²⟩ is 0.66, against 0.00 for a pure singlet), and its energy isn't corrected for that.", "The methods disagree on the spin of ZrMe2: the triplet is lower in PBE0-D3(BJ) and r²SCAN-D4 and ωB97M(2). Every value is for the singlet.", "The methods disagree on the spin of ZrMe: the quartet is lower in PBE0-D3(BJ) and r²SCAN-D4. Every value is for the doublet."]}, "run_times": ["search over shapes, conformers and spins, with the learned potential OrbMol-v2, 3 runs (4 to 9 atoms): 14 to 37 s each on 4 vCPUs (AMD EPYC).", "PBE0-D3(BJ) relaxations and vibrations, in the DFT code, 3 runs (4 to 9 atoms): 14 to 591 s each on 4 vCPUs (AMD EPYC, Intel Xeon).", "single points in four functionals, with PBE0's charges and bond orders, in the DFT code, 5 runs (4 to 9 atoms): 15 to 221 s each on 4 vCPUs (AMD EPYC).", "PBE0 single points without and with spin–orbit coupling, in the DFT code, 3 runs (4 to 9 atoms): 3 to 106 s each on 4 vCPUs (AMD EPYC).", "CCSD(T) in a triple-zeta basis, and MP2 in a quadruple-zeta one, in the DFT code, 2 runs (5 to 9 atoms): 50 to 119 s each on 8 vCPUs (AMD EPYC).", "CCSD(T) in a triple-zeta basis, and MP2 in a quadruple-zeta one, in the DFT code (4 atoms): 4 s on 4 vCPUs (AMD EPYC).", "PBE0-D3(BJ) single points of the two unrelaxed fragments, in the DFT code (5 atoms): 17 s on 4 vCPUs (AMD EPYC)."]}